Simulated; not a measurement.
{"formula": "Ba4Ag2O", "space_group": "I4/mmm", "property": "relaxed structure and formation energy", "method": {"name": "r²SCAN", "program": "dft", "known_error": "On alloys and other crystals with few anions or none in our tests, it missed measured formation enthalpies by 0.05 eV per atom and volumes by 1.5% on average. Its competing phases and elements may have used any of our builds. Put on one zero, their energies agreed within 0.13 meV per atom in nine of ten, but about one magnetic run in fifty ended in another state."}, "notes": ["A learned potential took the relaxation's first steps, and DFT finished it. No distortion of lower symmetry was looked for, except any that an order of spins or orbitals brings, so the crystal may be unstable against one.", "The hull is built from a list of measured and predicted phases of these elements, in the same method. Most of those were relaxed by a learned potential and then loosely by DFT, which in a few left the potential's cell as it was.", "In our tests the cohesive energies of 22 transition metals missed by 0.4 eV per atom on average, and a compound carries its elements' errors in proportion.", "The states at the Fermi level are averaged over about 0.1 eV.", "A label such as Ba1 counts that element's sites, in the structure's order.", "The formation energy is relative to bcc Ba, fcc Ag and O₂ molecules."], "caution": "Some of these results are doubtful; see the notes after them.", "structure": {"cell": {"a": 5.328, "c": 17.415}, "sites": [["Ba", "4c", 0, 0.5, 0], ["Ba", "4e", 0, 0, 0.1749], ["Ag", "4e", 0, 0, 0.368], ["O", "2a", 0, 0, 0]], "relaxed_in": "r²SCAN", "before_relaxation": {"source": "a calculated one from the Alexandria database", "space_group": "I4/mmm", "cell": {"a": 5.382, "c": 17.718}, "sites": [["Ba", "4c", 0, 0.5, 0], ["Ba", "4e", 0, 0, 0.1754], ["Ag", "4e", 0, 0, 0.3683], ["O", "2a", 0, 0, 0]]}}, "values": {"formation_energy_eV_per_atom": -0.888, "energy_above_hull_meV_per_atom": 61, "cohesive_energy_eV_per_atom": 3.28, "band_gap_eV": 0.0, "states_at_fermi_level_per_eV_per_atom": 0.75, "unenhanced_sommerfeld_coefficient_mJ_per_K2_per_mol_of_atoms": 1.77, "density_g_per_cm3": 5.25, "volume_Å3_per_atom": 35.31, "magnetic_order": "none", "dimensions_of_bonding": 3, "is_polar": false, "nearest_neighbours_Å": {"Ba–O": 2.66, "Ba–Ag": 3.36}, "neighbours": {"Ba1": "2 O at 2.66 Å (180° apart) and 4 Ag at 3.52 Å", "Ba2": "1 O at 3.05 Å and 5 Ag (1 at 3.36 and 4 at 3.84 Å)", "Ag": "9 Ba (1 at 3.36, 4 at 3.52 and 4 at 3.84 Å)", "O": "6 Ba (4 at 2.66 and 2 at 3.05 Å) [OBa₆ octahedron, uneven bonds]"}, "shortest_distances_of_other_pairs_Å": {"Ba–Ba": 3.77}, "lowest_mixture_of_other_formulas": [{"formula": "BaAg", "space_group": "Pnma", "share_of_atoms": 0.571, "formation_energy_eV_per_atom": -0.267, "structure_is_from": "the Materials Project"}, {"formula": "Ba2O", "space_group": "Ibam", "share_of_atoms": 0.429, "formation_energy_eV_per_atom": -1.86, "structure_is_from": "our own calculations"}], "energy_above_that_mixture_meV_per_atom": 61}, "notes_on_the_results": {"notes": ["Another structure of this formula, one from Alexandria in space group P2_1/m, lies 22 meV per atom below the crystal. That structure has a formation energy of −0.910 eV per atom and 39.7 Å³ per atom, and is listed with 14 atoms in its primitive cell. On its own mesh of k-points, that structure's gap is zero in r²SCAN.", "No moments survive from a start with parallel spins."]}, "run_times": {"relaxation_and_ground_state": ["The learned potential PET-MAD, first guess at the structure, which DFT may not use (7 atoms): 15 s on 4 vCPUs (AMD EPYC).", "r²SCAN single point, 3 runs (7 atoms): from 10 s (147 k-points, light settings) to 15 s (36 k-points, spin-polarised) on 4 vCPUs (Intel Xeon), summing to 39 s.", "r²SCAN relaxation, 2 runs (7 atoms): 10 s (392 k-points, 4 steps) and 11 s (147 k-points, spin-polarised, 6 steps) on 16 vCPUs (AMD EPYC).", "r²SCAN relaxation (7 atoms, 147 k-points, 2 steps): 23 s on 4 vCPUs (Intel Xeon).", "r²SCAN single point with band energies (7 atoms, 243 k-points, bands at 111 k-points): 5 s on 16 vCPUs (AMD EPYC).", "Together these used 12 vCPU-minutes."]}}